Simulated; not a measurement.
{"formula": "Zr2Ni3Rh3", "space_group": "Pmmm", "property": "magnetic moments under pressure", "method": {"name": "r²SCAN, from cells of slightly less and more volume with the shape and atoms relaxed, at 0 K", "program": "dft", "known_error": "In our tests of r²SCAN on three strongly magnetic metals, the net moment's fall with pressure was within 12% of the measured one in two of them, but three times too small in YFe₂, and in 29 crystals whose d ln m/d ln V was 1 or more, another meta-GGA found no magnetic order in half, and typically differed by a factor of two in the rest."}, "notes": ["The remaining notes are on the crystal's structure and ground state.", "r²SCAN can give a metal moments that are too large, or that the real one lacks, and can choose the wrong order."], "values": {"log_moment_slope_with_log_volume": 1.43, "hydrostatic_bulk_modulus_GPa": 201}, "structure": {"cell": {"a": 3.855, "b": 3.902, "c": 7.515}, "sites": [["Zr", "2q", 0, 0, 0.2492], ["Ni", "1e", 0, 0.5, 0], ["Ni", "2t", 0.5, 0.5, 0.2447], ["Rh", "1b", 0.5, 0, 0], ["Rh", "1d", 0.5, 0, 0.5], ["Rh", "1g", 0, 0.5, 0.5]], "relaxed_in": "r²SCAN", "starting_structure": "a calculated one, made by putting other elements into a structure from the Materials Project or the Crystallography Open Database and relaxing it with the learned potential PET-OMat"}, "ground_state": {"method": "r²SCAN", "program": "dft", "energy_above_hull_meV_per_atom": 0, "magnetic_order": "ferromagnetic"}, "notes_on_the_results": {"notes": ["With 2% less and more volume (steps of 0.02 in ln V), and the shape and atoms relaxed, in the same magnetic order, the pressure changes by +4.21 and −3.84 GPa, which is a bulk modulus of 201 GPa. Each 1% of volume changes a by 0.33%, b by 0.37% and c by 0.29%.", "The integral of the spin density's size, which is 0.38 μB per atom, changes by −2.89% when squeezed and by +2.83% when stretched, so d ln m/d ln V is 1.43. The net moment changes by −0.029 and +0.026 μB per formula unit."]}, "run_times": {"this_property": ["r²SCAN relaxation in a fixed cell, 6 runs (8 atoms, 800 k-points, spin-polarised): from 16 s (1 step) to 37 s (3 steps) on 16 vCPUs, summing to 2.4 min."]}}